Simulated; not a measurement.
{"formula": "TiTa3N4", "space_group": "Pm-3m", "property": "Bader charges", "method": {"name": "r²SCAN, with Bader's analysis of the density", "program": "our DFT code", "known_error": "In our tests on over 100 crystals, our DFT code's and VASP's mean charges of an element differed by 0.01 e in the median, and by about 0.3 e at most, in perchlorates, where our DFT code's match a calculation with all the electrons."}, "notes": ["A Bader charge is not an oxidation state: in a salt it's usually smaller, and in an alloy it also counts how the atoms share the space.", "Our own script averages the atoms' charges, and gives any maximum of the density on a bond between two like atoms of a non-metal or metalloid to those atoms.", "Electrons between the atoms, as in an electride, count as an atom's unless the density has a maximum there.", "The values leave out spin–orbit coupling."], "structure": {"cell": {"a": 4.361}, "sites": [["Ti", "1a", 0, 0, 0], ["Ta", "3c", 0, 0.5, 0.5], ["N", "1b", 0.5, 0.5, 0.5], ["N", "3d", 0.5, 0, 0]], "relaxed_in": "r²SCAN", "starting_structure": "an ordered model of a disordered alloy, made by putting other elements into a structure from the Materials Project or the Crystallography Open Database and relaxing it with the learned potential PET-OMat"}, "values": {"mean_charges_e": {"Ti": 1.68, "Ta": 2.01, "N": -1.93}, "mean_basin_volumes_Å3": {"Ti": 8.2, "Ta": 10.8, "N": 10.6}}, "ground_state": {"method": "r²SCAN", "program": "our DFT code", "energy_above_hull_meV_per_atom": 265, "magnetic_order": "none"}, "run_times": {"this_property": ["Our DFT code, r²SCAN single point with Bader charges (8 atoms, 1,024 k-points): 9 s on 4 vCPUs (AMD EPYC)."]}}